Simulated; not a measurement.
{"formula": "Yb6RuO12", "space_group": "R-3", "property": "plasma frequency and Fermi velocity", "method": {"name": "r²SCAN", "program": "The DFT code and BoltzTraP2 26.3.1", "known_error": "In our tests on 28 metals, its plasma frequencies missed the measured ones by 13% in the median and were mostly too high, most of all in the magnets Fe and FeSn, at 1.7 and 2.6 times the measured."}, "notes": ["BoltzTraP2 interpolated the bands from 426 irreducible k-points. The sums over the Fermi surface are at 300 K, without spin–orbit coupling. The plasma frequency is Drude's, unscreened. All electrons are taken to have one mean free path λ, which isn't calculated. Correlations that make electrons heavier are left out.", "These are the figures of the magnetic order that is given, and can change much with that order.", "The remaining notes are on the crystal's structure and ground state.", "r²SCAN binds trivalent Yb too weakly, by about 0.6 eV for each Yb atom beyond its usual error, and divalent YbCl₂ by 0.4, in our tests against measurement. It also puts Yb's filled 4f levels too high, which narrows the gap of a compound of divalent Yb or closes it.", "The magnetic orders were compared without spin–orbit coupling, which is strong on Ru, and can change which is lowest.", "r²SCAN can give a metal moments that are too large, or that the real one lacks, and can choose the wrong order."], "caution": "The crystal's structure or ground state is in some doubt; see the notes after the results.", "values": {"plasma_frequency_eV": 0.79, "rms_fermi_velocity_1e5_m_per_s": 0.78, "resistivity_times_mean_free_path_1e-16_ohm_m2": 64.9, "lowest_plasma_frequency_eV": 0.76, "highest_plasma_frequency_eV": 0.85, "resistivity_times_mean_free_path_along_best_axis_1e-16_ohm_m2": 58.2, "resistivity_times_mean_free_path_along_worst_axis_1e-16_ohm_m2": 68.9, "spin_polarisation_of_current_percent": -98}, "structure": {"cell": {"a": 9.562, "c": 9.107}, "sites": [["Yb", "18f", 0.0466, 0.2579, 0.6495], ["Ru", "3a", 0, 0, 0], ["O", "18f", 0.0337, 0.2229, 0.4003], ["O", "18f", 0.042, 0.1942, 0.8897]], "relaxed_in": "r²SCAN", "starting_structure": "a guess, made by putting other elements into another crystal's structure, and relaxing or resizing it with learned potentials"}, "ground_state": {"method": "r²SCAN", "program": "dft", "energy_above_hull_meV_per_atom": 0, "magnetic_order": "ferromagnetic", "kind_of_order_is_decided_in_this_method": false}, "notes_on_the_results": {"notes": ["The plasma frequency is 0.76 eV in the ab plane and 0.85 along c, with a root mean square of 0.79.", "The resistivity times λ is 68.9 × 10⁻¹⁶ Ω m² in the ab plane and 58.2 along c, with a harmonic mean of 64.9.", "The mean plasma frequency is 0.08 eV for the majority spin and 0.79 eV for the minority spin, which add in squares. In these sums the two spins have 0.01 and 0.49 states per eV and atom, with root-mean-square velocities of 0.61 and 0.78 × 10⁵ m/s. With one relaxation time, the current's spin polarisation is 98%, in favour of the minority spin.", "The remaining notes are on the crystal's structure and ground state.", "The magnetic order is undecided, since the lowest states are too close to rank with confidence.", "The ground state's Fermi level lies about 0.2 eV below a gap of about 0.4 eV, with 1 hole between them for every 19 atoms.", "With an open 4f shell on Yb, the crystal may really have a gap: in our tests r²SCAN left none in NaYbS₂, to which HSE06 gave 2.2 eV."]}, "run_times": {"this_property": ["r²SCAN single point with band energies, 8 runs (19 atoms, 432 k-points, spin-polarised): from 30 s (bands at 56 k-points) to 1.9 min (bands at 160 k-points) on 16 vCPUs (Intel Xeon), summing to 11 min.", "BoltzTraP2, band interpolation and Boltzmann transport, 3 runs (19 atoms, 15 bands): from 4 s (56 irreducible k-points) to 6 s (426 irreducible k-points) on 4 vCPUs (Intel Xeon), summing to 14 s.", "Together these used 2.9 vCPU-hours."]}}